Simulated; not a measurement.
{"formula": "CoCrPaO6", "space_group": "P-1", "property": "Bader charges", "method": {"name": "r²SCAN+U (U = 2.3 eV on Co and 1 eV on Cr), with Bader's analysis of the density", "program": "our DFT code", "known_error": "In our tests on over 100 crystals, our DFT code's and VASP's mean charges of an element differed by 0.01 e in the median, and by about 0.3 e at most, in perchlorates, where our DFT code's match a calculation with all the electrons."}, "notes": ["Sites are numbered by element in the order of the structure's list, and are given only where an element's atoms differ by 0.05 e or more.", "A Bader charge is not an oxidation state: in a salt it's usually smaller, and in an alloy it also counts how the atoms share the space.", "Our own script averages the atoms' charges, and gives any maximum of the density on a bond between two like atoms of a non-metal or metalloid to those atoms.", "The values leave out spin–orbit coupling.", "The remaining notes are on the crystal's structure and ground state.", "Few compounds of Pa have been made, so a missing competing phase is likelier than usual.", "In our tests on oxides, the gap in r²SCAN with a U missed measured ones by 0.5 eV on average, and was about as often too wide as too narrow.", "r²SCAN+U can choose the wrong magnetic order, or give one to a crystal that really has none.", "With a U, an order of the d orbitals can distort a crystal far more than it really does."], "caution": "The crystal's structure or ground state is in some doubt; see the notes after the results.", "structure": {"cell": {"a": 5.08, "b": 5.466, "c": 8.931, "alpha": 94.44, "beta": 101.85, "gamma": 112.57}, "sites": [["Co", "1a", 0, 0, 0], ["Co", "1h", 0.5, 0.5, 0.5], ["Cr", "2i", 0.0258, 0.6395, 0.2265], ["Pa", "2i", 0.283, 0.9424, 0.6649], ["O", "2i", 0.0011, 0.6406, 0.8636], ["O", "2i", 0.1518, 0.1525, 0.4189], ["O", "2i", 0.2177, 0.2064, 0.8532], ["O", "2i", 0.246, 0.53, 0.6622], ["O", "2i", 0.3056, 0.9229, 0.1601], ["O", "2i", 0.3257, 0.7447, 0.4046]], "relaxed_in": "r²SCAN+U (U = 2.3 eV on Co and 1 eV on Cr)", "starting_structure": "a calculated one from the Alexandria database"}, "values": {"mean_charges_e": {"Co": 1.47, "Cr": 2.13, "Pa": 2.99, "O": -1.1}, "charges_of_unlike_sites_e": {"O1": -0.88, "O2": -1.18, "O3": -1.1, "O4": -1.15, "O5": -1.11, "O6": -1.17}, "mean_basin_volumes_Å3": {"Co": 9.4, "Cr": 6.9, "Pa": 15.4, "O": 13.1}}, "ground_state": {"method": "r²SCAN+U", "program": "our DFT code", "energy_above_hull_meV_per_atom": 169, "magnetic_order": "ferromagnetic", "kind_of_order_is_decided_in_this_method": false}, "notes_on_the_results": {"notes": ["The remaining notes are on the crystal's structure and ground state.", "The crystal's relaxation began in space group P-31c with 18 atoms in the primitive cell, and didn't keep that symmetry.", "The magnetic order is undecided, since an order that lay near or below parallel spins in rougher runs has no final run on this structure."]}, "run_times": {"this_property": ["Our DFT code, r²SCAN+U single point with Bader charges (36 atoms, 96 k-points, spin-polarised): 4.2 min on 16 vCPUs (Intel Xeon)."]}}